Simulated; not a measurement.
{"property": "formation energy and charge levels of a defect in a 2D semiconductor or insulator", "host": "monolayer MoSe₂ (2H)", "formula": "MoSe2", "defect": "an interstitial of Zr inside the layer", "symbol": "Zr_i", "series": ["Interstitials in monolayer MoSe₂, with what is put in changing", "Monolayers with Zr as an interstitial, with the host changing"], "method": "Plane-wave PAW DFT in our DFT code, on a free-standing monolayer that repeats only in its plane, with no symmetry and no vibrations. r²SCAN+rVV10 made 102 rough relaxations in a cell of 48 sites at one k-point, from different sites, remade bonds, random moves and net spins, and from the lowest neutral shapes among 120 relaxations in a learned potential. The search had no starts from the learned potential PET-MAD. In 3,051 other cases its starts gave a neutral form over 0.1 eV (4% of a typical gap) below the other first starts' in 1.0%, and such a form of another defect in 2.4%. That test covered only neutral states. r²SCAN+rVV10 relaxed the lowest few at each charge in the main cell of 108 sites at Γ, and HSE06, which has no dispersion here, relaxed the lowest few of those, and each charge's shape at the next. r²SCAN+rVV10 also tried HSE06's lowest. rev-vdW-DF2 relaxed only r²SCAN+rVV10's lowest, or failing that HSE06's. Each of these three functionals has its own lattice, which is held. Forces were brought under 0.025 eV/Å. The charges from −2 to +2 were tried. The screened hybrid is a single point on HSE06's structure. It is r²SCAN with a share of exact exchange that follows the sheet's calculated screening, from 6% at short range to 100% at long range. Spin–orbit coupling is only in the values that name it, which are single points with any moment along the normal. Each listed charge's lowest state in the main cell was tested by our DFT code's search for lower electronic states. A charged cell is corrected to a lone defect by our own form of the dielectric-slab correction (after Komsa and others, Phys. Rev. X 4, 031044), with r²SCAN+rVV10's static polarisabilities and the far atoms' potentials.", "lab_check_and_known_error": "This kind missed its lab check for levels, sites and ionisation energies, and passed it for the type of doping. The levels were measured by tunnelling in Mo and W dichalcogenides on substrates, while these sheets are free, and are themselves uncertain by 0.1 to 0.35 eV. With spin–orbit shifts added, HSE06's one-electron levels missed 21 measured depths by 0.30 eV on average (14% of the gap, against a mark of 10%), mostly by being shallower, and ordered 87% of clearly different pairs rightly. Its charge transition levels missed 12 by 0.29 eV (15%), the screened hybrid's by 0.27 (14%), and both ordered only 55% rightly. HSE06 had the measured type of doping in 24 of 26 cases, and the site, shape or spin in 10 of 14, some of them measured on thicker crystals, and two hosts' ionisation energies missed by 3% on average. Before doubtful measurements were set aside those were 25 of 29, 10 of 15 and, for three hosts, 6%. No formation energy was checked against a measurement. In r²SCAN+rVV10, and mostly in Mo and W dichalcogenides, a cell about twice as large moved formation energies and levels by 0.02 eV on average (under 1% of the mean energy or gap), though a shallow carrier's can move by 0.2. In that functional VASP repeated 49 formation energies to 0.02 eV on average (0.7% of their mean size), and 99 levels to under 0.01 eV (0.3% of the gap). In 59 cases from across this kind, a search with three times the starts found an HSE06 state that was over 0.1 eV lower (4% of a typical gap) at 10 of 195 charges, by up to 0.85 eV, though at none in a Mo or W dichalcogenide.", "definitions": "A defect counts as named while its guests stay near their sites and no other atom leaves its own by most of a bond. Other defects of the same atoms, such as swaps, weren't searched in full. Charge transition levels are thermodynamic, between the lowest shapes and spins found at each charge, and include the weakly screened energy of charging a sheet in vacuum. Of the band gaps, only the screened hybrid's and G₀W₀'s have that energy too, so a level just beyond another method's edge (a negative depth) can be inside a free sheet's gap. The screened hybrid's depths can be a few tenths of an eV too large, as its gap is mostly wider than G₀W₀'s and lacks spin–orbit coupling. A substrate or a dielectric would narrow the gap, and make donors and acceptors shallower. A carrier spreads over the cell if its mean weight on the outer half of the atoms is over 60% of that on all. A charge that is only such a carrier isn't counted, and a method that doesn't hold a charge has no value for its levels. A defect that is positive at mid-gap acts as a donor, and one that is negative as an acceptor, while a neutral one may still be a deep trap. There two charges are given where a level lies within 0.1 eV, and a neutral defect's spread carrier counts as given up. The screening length is 2π times the in-plane polarisability. One-electron levels are Kohn–Sham eigenvalues above that method's valence band, aligned by the far atoms with no charge correction. They're among the ten bands on either side of the last filled one, less those that spread over the cell. Without spin or spin–orbit coupling each holds two electrons. HSE06's solid reservoirs have r²SCAN+rVV10's cells, which are scaled to its own minimum unless they hold layers, chains or molecules. In a limit that is rich in one of the host's elements, the monolayer sets the other's, and no further compound is considered. A method in which the monolayer is unstable against its elements has no such limits. Heights count from the bent sheet, and nearest atoms are in Å from the defect's middle, with z along the normal. Moments are Hirshfeld's. A small v is a vacancy.", "notes": ["In HSE06 and r²SCAN+rVV10 neutral Zr_i is metastable, since the same atoms are lower as another defect, which is described at the end. No barrier between them was calculated, and no other neutral value is of that form.", "In HSE06 the level to the charge +2 lies well inside the valence band, and isn't listed.", "In HSE06 the level to the charge -2 lies well inside the conduction band, and isn't listed."], "host_values": {"lattice_constants_Å": {"HSE06": [3.281], "r²SCAN+rVV10": [3.304], "rev-vdW-DF2": [3.304]}, "bonds_in_HSE06_Å": {"Mo–Se": [2.51]}, "band_gap_eV": {"HSE06": 1.98, "screened hybrid": 2.44, "r²SCAN+rVV10": 1.57, "rev-vdW-DF2": 1.49, "r²SCAN+rVV10 with spin–orbit coupling": 1.46, "G₀W₀ from r²SCAN, on HSE06's structure": 2.18}, "valence_band_from_the_vacuum_eV": {"HSE06": -5.72, "screened hybrid": -5.99, "r²SCAN+rVV10": -5.58, "rev-vdW-DF2": -5.53, "r²SCAN+rVV10 with spin–orbit coupling": -5.48}, "static_screening_length_in_r²SCAN+rVV10_Å": 49.5, "carriers_trapped_by_the_perfect_sheet": {"about": "In the same cells and methods, the sheet with no defect was searched for a pair of holes or of electrons that traps itself, from joined atoms and broken bonds, and in HSE06 for a single carrier, from a few distortions. A positive depth means that they are lower trapped than in the band, and a negative one that the state is metastable. No barrier to trapping was calculated, and none of this was checked against a measurement.", "states": [{"carriers": "an electron", "structure_in_HSE06": "No bond is made or broken. The largest moment is 0.53 μB, on Mo.", "transition": "(0/-1)", "below_the_conduction_band_eV": {"HSE06": -0.29, "screened hybrid": -0.07}}]}, "formation_energy_eV_per_formula_unit": {"HSE06": -2.31, "r²SCAN+rVV10": -2.05, "rev-vdW-DF2": -1.85}}, "formation_energy_when_neutral_eV": {"caution": "Some of these results are doubtful; see the notes after them.", "from hcp Zr": {"HSE06": 2.77, "r²SCAN+rVV10": 2.83, "rev-vdW-DF2": 2.97}, "notes_on_the_results": {"caution": ["At the charge 0 the same atoms were 1.0 eV lower as another defect, in HSE06, which isn't counted."]}}, "energy_released_as_the_free_neutral_atom_joins_the_sheet_eV": {"HSE06": 2.93, "r²SCAN+rVV10": 3.13, "rev-vdW-DF2": 3.38}, "charge_with_the_Fermi_level_at_mid_gap": {"HSE06": "0", "screened hybrid": "0", "r²SCAN+rVV10": "0", "rev-vdW-DF2": "0"}, "charges_stable_within_the_gap": {"HSE06": [1, 0, -1], "screened hybrid": [1, 0, -1]}, "charge_transition_levels": [{"transition": "(+1/0)", "caution": "Some of these results are doubtful; see the notes after them.", "from_the_vacuum_eV": {"HSE06": -5.52, "screened hybrid": -5.46, "r²SCAN+rVV10": -5.47, "rev-vdW-DF2": -5.51, "r²SCAN+rVV10 with spin–orbit coupling": -5.47}, "above_the_valence_band_eV": {"HSE06": 0.2, "screened hybrid": 0.53, "r²SCAN+rVV10": 0.11, "rev-vdW-DF2": 0.02, "r²SCAN+rVV10 with spin–orbit coupling": 0.01}, "below_the_conduction_band_eV": {"HSE06": 1.77, "screened hybrid": 1.91, "r²SCAN+rVV10": 1.46, "rev-vdW-DF2": 1.47, "r²SCAN+rVV10 with spin–orbit coupling": 1.45}, "notes_on_the_results": {"caution": ["At the charge 0 the same atoms were 1.0 eV lower as another defect, in HSE06, which isn't counted."]}}, {"transition": "(0/-1)", "caution": "Some of these results are doubtful; see the notes after them.", "from_the_vacuum_eV": {"HSE06": -4.02, "screened hybrid": -3.98, "r²SCAN+rVV10": -4.02, "rev-vdW-DF2": -4.02, "r²SCAN+rVV10 with spin–orbit coupling": -4.02}, "above_the_valence_band_eV": {"HSE06": 1.71, "screened hybrid": 2.0, "r²SCAN+rVV10": 1.56, "rev-vdW-DF2": 1.51, "r²SCAN+rVV10 with spin–orbit coupling": 1.46}, "below_the_conduction_band_eV": {"HSE06": 0.27, "screened hybrid": 0.43, "r²SCAN+rVV10": 0.01, "rev-vdW-DF2": -0.02, "r²SCAN+rVV10 with spin–orbit coupling": 0.0}, "notes_on_the_results": {"caution": ["At the charge 0 the same atoms were 1.0 eV lower as another defect, in HSE06, which isn't counted. At the charge -1 the same atoms were 2.1 eV lower as another defect, in r²SCAN+rVV10's rough search, which isn't counted."]}}], "agreement_of_the_methods": "HSE06, r²SCAN+rVV10 and rev-vdW-DF2 agree on the sign of the formation energy from the elements, and span 0.20 eV, or 7% of the largest. HSE06, screened hybrid, r²SCAN+rVV10 and rev-vdW-DF2 agree on its charge at mid-gap. From the vacuum, the 4 functionals' (+1/0) levels span 0.06 eV, or 3% of HSE06's gap. From the vacuum, the 4 functionals' (0/-1) levels span 0.04 eV, or 2% of HSE06's gap.", "states": [{"charge": 1, "method": "HSE06", "net_spin_μB": 1, "structure": "One Mo lies in the sheet's middle plane, in a hollow, with 2 Mo at 2.42 Å, 1 Zr at 2.49 Å and 6 Se at 2.54 Å. One Zr lies 0.64 Å sideways from a site of Mo, with 6 Se at 2.48 (×2) and 2.93 (×4) Å and 5 Mo at 2.49, 2.89 (×2) and 3.41 (×2) Å.", "largest_moments_μB": ["Mo 0.50", "Zr 0.24"], "Bader_charges_e": ["Mo +0.79", "Zr +1.62"], "one_electron_levels_in_the_gap_eV": {"HSE06": ["1.54: up, empty, 68% on Mo, 29% on Se", "1.67: up, empty, 69% on Mo, 30% on Se", "1.89 (×2): up, empty, 73% on Mo, 24% on Se", "0.90: down, empty, 54% on Mo, 25% on Se, 21% on Zr", "1.61: down, empty, 68% on Mo, 29% on Se", "1.70: down, empty, 69% on Mo, 30% on Se", "1.91 (×2): down, empty, 73% on Mo, 25% on Se"], "r²SCAN+rVV10 with spin–orbit coupling": ["0.42: empty", "1.09 (×3): empty", "1.15: empty", "1.39 (×4): empty"]}, "charge_correction_eV": 0.73, "nearest_atoms": ["Mo -1.08 0.62 0.00", "Zr 1.08 -0.62 0.00", "Mo -1.12 3.04 0.00", "Mo -3.19 -0.55 0.00", "Se 2.49 -1.44 1.87", "Se 2.49 -1.44 -1.87", "Se 0.50 1.73 1.65", "Se 0.50 1.73 -1.65", "Se -1.25 -1.30 1.65", "Se -1.25 -1.30 -1.65", "Se -2.78 1.61 1.62", "Se -2.78 1.61 -1.62", "Mo 2.27 -3.26 0.00", "Mo 3.96 -0.34 0.00", "Mo 2.24 2.59 0.00", "Mo -1.12 -3.23 0.00"], "next_states_found": [{"higher_by_eV": {"HSE06": 0.31}, "net_spin_μB": 1, "structure": "One Mo lies in the sheet's middle plane, in a hollow, with 2 Mo at 2.45 Å, 6 Se at 2.50 (×2), 2.53 (×2) and 2.59 (×2) Å and 1 Zr at 2.55 Å. One Zr lies 0.95 Å sideways from a site of Mo, with 8 Se at 2.52 (×2), 2.82 (×2), 3.22 (×2) and 3.32 (×2) Å and 4 Mo at 2.55, 2.64, 3.06 and 3.16 Å."}]}, {"charge": 0, "method": "HSE06", "net_spin_μB": 0, "structure": "One Mo lies in the sheet's middle plane, in a hollow, with 2 Mo at 2.40 Å, 1 Zr at 2.49 Å and 6 Se at 2.52 (×2) and 2.55 (×4) Å. One Zr lies 0.58 Å sideways from a site of Mo, with 5 Mo at 2.49, 2.95 (×2) and 3.40 (×2) Å and 6 Se at 2.51 (×2) and 2.87 (×4) Å. Of the host's atoms, these have drawn together: Mo–Mo from 3.28 to 2.92 Å (×2).", "Bader_charges_e": ["Mo +0.73", "Zr +1.64"], "one_electron_levels_in_the_gap_eV": {"HSE06": ["0.19: filled, 56% on Mo, 28% on Se, 16% on Zr", "1.71: empty, 69% on Mo, 28% on Se", "1.88: empty, 69% on Mo, 30% on Se"], "r²SCAN+rVV10 with spin–orbit coupling": ["0.25 (×2): filled", "1.23 (×2): empty", "1.27 (×2): empty"]}, "nearest_atoms": ["Mo -1.08 0.62 0.00", "Zr 1.08 -0.62 0.00", "Mo -1.07 3.03 0.00", "Mo -3.16 -0.59 0.00", "Se 2.54 -1.47 1.86", "Se 2.54 -1.47 -1.86", "Se -2.74 1.58 1.64", "Se -2.74 1.58 -1.64", "Se 0.57 1.68 1.63", "Se 0.57 1.68 -1.63", "Se -1.17 -1.33 1.63", "Se -1.17 -1.33 -1.63", "Mo 4.02 -0.38 0.00", "Mo 2.34 -3.30 0.00", "Mo 2.31 2.55 0.00", "Mo -1.05 -3.27 0.00", "Mo -4.40 2.54 0.00"]}, {"charge": -1, "method": "HSE06", "net_spin_μB": 1, "structure": "One Mo lies in the sheet's middle plane, in a hollow, with 2 Mo at 2.42 Å, 1 Zr at 2.49 Å and 6 Se at 2.50 (×2) and 2.55 (×4) Å. One Zr lies 0.55 Å sideways from a site of Mo, with 5 Mo at 2.49, 2.96 (×2) and 3.41 (×2) Å and 6 Se at 2.52 (×2) and 2.86 (×4) Å. Of the host's atoms, these have drawn together: Mo–Mo from 3.28 to 2.92 Å (×2).", "largest_moments_μB": ["Mo 0.69", "Mo 0.06"], "Bader_charges_e": ["Mo +0.72", "Zr +1.63"], "one_electron_levels_in_the_gap_eV": {"HSE06": ["0.22: up, filled, 54% on Mo, 29% on Se, 17% on Zr", "1.05: up, filled, 73% on Mo, 25% on Se", "1.96 (×2): up, empty, 67% on Mo, 30% on Se", "0.29: down, filled, 56% on Mo, 27% on Se, 17% on Zr", "1.92: down, empty, 62% on Mo, 33% on Se"], "r²SCAN+rVV10 with spin–orbit coupling": ["0.30: filled", "0.35: filled", "1.07: filled", "1.33: empty", "1.37: empty", "1.46: empty"]}, "charge_correction_eV": 0.7, "nearest_atoms": ["Mo -1.08 0.62 0.00", "Zr 1.08 -0.62 0.00", "Mo -1.06 3.04 0.00", "Mo -3.16 -0.60 0.00", "Se -2.71 1.56 1.64", "Se -2.71 1.56 -1.65", "Se 2.55 -1.47 1.85", "Se 2.55 -1.47 -1.85", "Se 0.58 1.68 1.62", "Se 0.58 1.68 -1.62", "Se -1.17 -1.34 1.62", "Se -1.17 -1.34 -1.62", "Mo 4.03 -0.39 0.00", "Mo 2.35 -3.30 0.00", "Mo -1.05 -3.29 0.00", "Mo 2.32 2.55 0.00", "Mo -4.39 2.52 0.00"], "next_states_found": [{"higher_by_eV": {"HSE06": 0.01}, "net_spin_μB": 1, "structure": "One Mo lies in the sheet's middle plane, in a hollow, with 2 Mo at 2.41 and 2.45 Å, 6 Se at 2.50 (×2), 2.55 (×2) and 2.58 (×2) Å and 1 Zr at 2.51 Å. One Zr lies 0.52 Å sideways from a site of Mo, with 5 Mo at 2.51, 2.98, 3.00 and 3.40 (×2) Å and 6 Se at 2.52 (×2), 2.80 (×2) and 2.84 (×2) Å. Of the host's atoms, these have drawn together: Mo–Mo from 3.28 to 2.83 Å and Mo–Mo from 3.28 to 2.91 Å. Of the host's atoms, these have drawn apart: Mo–Se from 2.51 to 3.04 Å and Mo–Se from 2.51 to 3.05 Å."}, {"higher_by_eV": {"HSE06": 0.95}, "net_spin_μB": 1, "structure": "One Mo lies 1.69 Å along the normal and 1.12 Å sideways from a site of Mo, with 4 Se at 2.38 (×2), 2.55 and 2.75 Å, 1 Zr at 2.50 Å and 2 Mo at 2.92 Å. From it, that site's other neighbours are 3 Se at 3.99 (×2) and 4.88 Å. One Zr lies 0.53 Å along the normal and 0.05 Å sideways from a site of Mo, with 7 Mo at 2.50, 3.34 (×2), 3.41 (×2) and 3.53 (×2) Å and 4 Se at 2.53 (×2), 2.58 and 2.67 Å. The sheet bends by 0.2 Å across the cell."}]}], "lowest_neutral_shapes_of_the_search": [{"method": "r²SCAN+rVV10, roughly, in the small cell", "above_the_lowest_eV": 0.0, "net_spin_μB": 0, "structure": "One Mo lies in the sheet's middle plane, in a hollow, with 2 Mo at 2.40 Å, 1 Zr at 2.48 Å and 6 Se at 2.54 (×2) and 2.56 (×4) Å. One Zr lies 0.57 Å sideways from a site of Mo, with 5 Mo at 2.48, 2.91, 2.94, 3.38 and 3.43 Å and 6 Se at 2.51 (×2), 2.85 (×2) and 2.89 (×2) Å. Of the host's atoms, these have drawn together: Mo–Mo from 3.30 to 2.89 Å (×2), Mo–Mo from 3.30 to 2.90 Å and Mo–Mo from 3.30 to 2.92 Å."}, {"method": "r²SCAN+rVV10, roughly, in the small cell", "above_the_lowest_eV": 1.05, "net_spin_μB": 0, "structure": "One Mo lies 1.57 Å along the normal and 0.92 Å sideways from a site of Mo, with 4 Se at 2.35, 2.37, 2.58 and 2.73 Å, 1 Zr at 2.50 Å and 2 Mo at 2.96 and 3.03 Å. From it, that site's other neighbours are 3 Se at 3.94, 4.02 and 4.75 Å. One Zr lies 0.73 Å along the normal from a site of Mo, with 7 Mo at 2.50, 3.36, 3.39, 3.45 (×3) and 3.49 Å and 4 Se at 2.52, 2.54, 2.56 and 2.81 Å."}, {"method": "r²SCAN+rVV10, roughly, in the small cell", "above_the_lowest_eV": 1.18, "net_spin_μB": 0, "structure": "One Mo lies 0.95 Å along the normal and 1.14 Å sideways from a site of Mo, with 5 Se at 2.39, 2.43, 2.53, 2.63 and 2.80 Å, 1 Zr at 2.55 Å and 3 Mo at 2.64, 2.97 and 3.30 Å. From it, that site's other neighbours are 2 Se at 4.06 and 4.61 Å. One Zr lies 0.86 Å along the normal and 0.74 Å sideways from a site of Mo, with 6 Se at 2.48, 2.50, 2.65, 2.79, 3.01 and 3.39 Å and 5 Mo at 2.55, 2.90, 2.95, 3.42 and 3.61 Å. The sheet bends by 0.2 Å across the cell."}, {"method": "r²SCAN+rVV10, roughly, in the small cell", "above_the_lowest_eV": 1.19, "net_spin_μB": 2, "structure": "One Mo lies 1.12 Å along the normal from a site of Mo, with 3 Se at 2.37 Å, 1 Zr at 2.52 Å and 6 Mo at 3.52 (×5) and 3.53 Å. From it, that site's other neighbours are 3 Se at 3.95 Å. One Zr lies 1.40 Å along the normal from a site of Mo, with 3 Se at 2.50 Å and 7 Mo at 2.52, 3.62 (×5) and 3.63 Å."}], "the_same_neutral_atoms_as_another_defect": {"lower_by_eV": {"HSE06": 0.98, "r²SCAN+rVV10": 1.02}, "method": "HSE06", "net_spin_μB": 0, "structure": "One Se lies 2.75 Å beyond the sheet's outer plane of atoms, leaning from its nearest atom, with 1 Zr at 2.36 Å. One Zr lies 0.60 Å outwards and 0.54 Å sideways from a site of Se, with 5 Se at 2.36, 2.79, 2.83, 3.21 and 3.38 Å and 4 Mo at 2.88, 2.92, 3.26 and 3.93 Å."}, "run_times": ["r²SCAN+rVV10 single point in our DFT code (48 atoms): 16 s on 4 vCPUs (AMD EPYC).", "r²SCAN+rVV10 rough relaxations of the search, up to eight in turn, in our DFT code, 19 runs (49 atoms): 181 to 2,676 s each on 4 vCPUs (AMD EPYC 9755).", "relaxations with a learned potential, and not DFT (49 atoms): 7 s on one shared H100.", "r²SCAN+rVV10 single point in our DFT code, 7 runs (108 to 109 atoms): 37 to 221 s each on 16 vCPUs (AMD EPYC, AMD EPYC 9755).", "r²SCAN+rVV10 relaxation in our DFT code, 16 runs (109 atoms): 127 to 864 s each on 16 vCPUs (AMD EPYC 9755, Intel Xeon Platinum 8259CL).", "HSE06 single point in our DFT code (108 atoms): 18 s on one H200.", "HSE06 relaxation in our DFT code, 14 runs (109 atoms): 14 to 58 s each on one H100.", "r²SCAN+rVV10 search for a lower electronic state in our DFT code, 6 runs (109 atoms): 465 to 1,846 s each on 16 vCPUs (AMD EPYC 9755).", "HSE06 search for a lower electronic state in our DFT code, 7 runs (109 atoms): 46 to 135 s each on one H100.", "screened hybrid single point in our DFT code (108 atoms): 23 s on one H200.", "screened hybrid single point with a search for a lower electronic state in our DFT code, 5 runs (109 atoms): 45 to 137 s each on one H100.", "rev-vdW-DF2 single point in our DFT code (108 atoms): 30 s on 16 vCPUs (AMD EPYC).", "rev-vdW-DF2 relaxation with a search for a lower electronic state in our DFT code, 5 runs (109 atoms): 124 to 570 s each on 16 vCPUs (AMD EPYC 9755).", "r²SCAN+rVV10 spin–orbit single point in our DFT code (108 atoms): 14 s on one H200.", "r²SCAN+rVV10 spin–orbit single point with a search for a lower electronic state in our DFT code, 5 runs (109 atoms): 29 to 54 s each on one H100."]}